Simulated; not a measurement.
{"title": "Diffusion of Rh through MoP, by P vacancies", "series": ["Guests in MoP, on the P site", "Rh in conducting borides, oxides and phosphides, on a non-metal's site"], "method": "Plane-wave PAW DFT in our DFT code, in a neutral periodic cell of the ideal crystal, of fixed size, at 0 K, with no zero-point energy or spin–orbit coupling. The learned potential PET-OMat-S 1.0 proposed starting structures, and gives none of the values. r²SCAN relaxed them with quicker settings: a 2×2×2 k-mesh, a smearing of 0.2 eV, coarser grids, larger cores for a host's late metals, and plane waves that fade out around 390 eV. r²SCAN's energies are single points at those structures, on a 5×5×5 mesh (interpolated from a coarser one) with that cutoff at 450 eV and a search for lower electronic and magnetic states, and are extrapolated from a smearing of 0.1 eV to none. PBEsol, RPBE and optB86b-vdW gave single points on the coarse mesh, with spin only where r²SCAN has moments and with those structures stretched to each one's own lattice, and take r²SCAN's correction for the mesh.", "search": "The potential found 19 forms and tried 96 paths between them. r²SCAN then made 19 relaxations, screened the saddles that could matter by single points, and made 11 climbing-image elastic bands, from bent starts. No saddle's vibrations were calculated. The search allows one vacancy, within 5.8 Å of the guest, and at most one host atom on a wrong site, so it leaves out clusters of vacancies. This is diffusion through the perfect lattice, while in a real film grain boundaries are often much faster.", "definitions": "The migration barrier is the highest saddle of the lowest path found on which the guest can travel without end, over the defect's lowest form. The pair has to travel as a whole, so the vacancy must also get round the guest, or leave it and come back. A binding energy is positive where the two attract. The activation energies are the highest saddle over the lone guest on its site, with and without the cost of making the vacancy, and hold at low temperature while few guests are paired. But where a vacancy costs less than the binding energy, most guests on these sites are paired in equilibrium, so the one with equilibrium vacancies counts from the pair, and equals the migration barrier. Clusters aren't allowed for. A guest that prefers another sort of site has to pay that difference too. A removed host atom goes to a reservoir at either of two limits. Each is where the host meets that pure element (body-centred cubic Mo; black P) or, if that comes first, where the other element's vacancies cost nothing. Each method has its own limits, which are named as in r²SCAN. These are outer bounds, which ignore antisites, the host's other compounds and any that the guest would form. A relaxation volume is by how much the defect would swell the crystal at a fixed shape (which the bulk modulus also assumes), and directions are on the conventional cell's three axes.", "known_errors": "Against measurements, the main method's activation energies with equilibrium vacancies, taken at a pure element's chemical potential or midway between the two and not at these records' narrower limits, were 51% off on average (2.25 eV, and at worst 101% too high, for Mo in MoSi₂) for 10 cases in TiC, ZrC, NbC, NiAl, MoSi₂, TiSi₂, CoSi₂ and TiN, and 9 were too high. That misses our mark for the values. The other functionals erred alike. The cell's size and the search's limits explain a part. The rest, which wasn't tested, is probably that real samples are off stoichiometry, and diffuse by clusters of defects or along boundaries. So diffusion in a real film may be many decades faster. The barrier wasn't checked apart from the other terms. In tests, a final mesh 1.6 times as dense moved 9 barriers by 0.01 eV on average (0.4% of their size, and 0.03 eV at most), and 21 vacancies' formation energies by 0.03 eV on average (1.4% of their size, and 0.13 eV at most). Cells of twice the size moved 14 barriers by 0.09 eV on average (3.0% of their size, and 0.39 eV at most), and 12 vacancies' formation energies by 0.07 eV on average (2.3% of their size, and 0.29 eV at most). VASP in our DFT code's place moved 7 barriers by 0.01 eV on average (0.3% of their size, and 0.02 eV at most), and 4 vacancies' formation energies by 0.01 eV on average (0.3% of their size, and 0.02 eV at most). The search can miss a lower path or form. Of 53 routes that a test searched again, twice as hard and with other potentials, 4 ended with a saddle or a resting form over 0.1 eV lower, and 2 with one that much higher, by up to 23% of the barrier. Binding energies are less sure in proportion. The denser mesh moved 7 of them by 0.03 eV on average (9% of their size, and 0.06 eV at most), and the larger cells moved 10 by 0.04 eV (10%, and 0.14 eV at most).", "doubts": ["Some of these results are doubtful; see the notes after them."], "host": {"name": "MoP", "structure": "WC type", "space_group": "P-6m2 (187)", "r²SCAN lattice constants, Å": [3.236, 3.236, 3.181], "r²SCAN bulk modulus, GPa": 233, "supercell": "128 sites, at least 12.73 Å from their images", "formation energy, eV per atom": {"r²SCAN": -0.71, "PBEsol": -0.76, "RPBE": -0.63, "optB86b-vdW": -0.69}, "r²SCAN mean Bader charges, e": {"Mo": 0.81, "P": -0.81}, "r²SCAN chemical potentials, in eV from the pure elements'": {"Mo-rich": {"Mo": 0.0, "P": -1.41}, "P-rich": {"Mo": -1.41, "P": 0.0}}}, "values": {"migration barrier, eV": {"r²SCAN": 1.95, "PBEsol": 1.92, "RPBE": 1.82, "optB86b-vdW": 1.92}, "vacancy's formation energy, eV": {"against pure P": {"r²SCAN": 3.21, "PBEsol": 3.21, "RPBE": 2.8, "optB86b-vdW": 3.13}, "Mo-rich": {"r²SCAN": 1.79, "PBEsol": 1.69, "RPBE": 1.54, "optB86b-vdW": 1.76}, "P-rich": {"r²SCAN": 3.21, "PBEsol": 3.21, "RPBE": 2.8, "optB86b-vdW": 3.13}}, "activation energy with equilibrium vacancies, eV": {"Mo-rich": {"r²SCAN": 3.35, "PBEsol": 3.23, "RPBE": 2.97, "optB86b-vdW": 3.29}, "P-rich": {"r²SCAN": 4.76, "PBEsol": 4.75, "RPBE": 4.23, "optB86b-vdW": 4.66}}, "binding energy of the lowest pair, eV": {"r²SCAN": 0.39, "PBEsol": 0.38, "RPBE": 0.39, "optB86b-vdW": 0.38}, "activation energy at a fixed concentration of vacancies, eV": {"r²SCAN": 1.55, "PBEsol": 1.54, "RPBE": 1.43, "optB86b-vdW": 1.53}, "r²SCAN binding energy of a pair 5.6 Å apart, partly with the quicker settings, eV": 0.12, "the path's highest hop that moves the guest": {"in which": "the guest moves 2.89 Å", "its top over the lowest pair, eV": {"r²SCAN": 1.18, "PBEsol": 1.23, "RPBE": 1.13, "optB86b-vdW": 1.23}}, "directions": "That barrier is for travel within the (0 0 1) plane or any equivalent. A vacancy that goes further than 5.8 Å from the guest wasn't tried, and might open more directions at that barrier.", "migration barrier in all three dimensions (an upper bound), eV": {"r²SCAN": 3.28, "PBEsol": 3.56, "RPBE": 3.21, "optB86b-vdW": 3.45}, "agreement": "r²SCAN, PBEsol, RPBE and optB86b-vdW put the migration barrier from 1.82 to 1.95 eV, a spread of 7% of r²SCAN's value."}, "rates": {"about": "Each is log₁₀ of a rate in s⁻¹, as ν exp(−E/kT) with that functional's energy. ν is 9.8 THz, the frequency in a sine-shaped well of the limiting hop's r²SCAN height, length and mass. That leaves out the entropy and the number of equivalent hops, which can add two or more decades, and an error of 0.1 eV is 0.75 decades at 400 °C.", "one pair's passages over the highest saddle": {"100 °C": {"r²SCAN": -13.3, "PBEsol": -12.9, "RPBE": -11.6, "optB86b-vdW": -12.9}, "400 °C": {"r²SCAN": -1.6, "PBEsol": -1.4, "RPBE": -0.6, "optB86b-vdW": -1.4}, "800 °C": {"r²SCAN": 3.9, "PBEsol": 4.0, "RPBE": 4.5, "optB86b-vdW": 4.0}}}, "the lowest form, in r²SCAN": {"form": "The guest lies off the sites, 1.25 Å from the nearest. Empty or shared sites: P (1.2 Å from the guest), Mo (1.3 Å from the guest), P (3.6 Å from the guest). An atom of Mo lies off the sites, 2.51 Å from the guest.", "guest's nearest atoms' distances, Å": {"P": [2.34, 2.59, 2.63], "Mo": [2.51, 2.58, 2.6, 2.87]}, "guest's Bader charge, e": -0.41, "guest's Bader volume, Å³": 16.8, "guest's moment, μB": 0.0, "relaxation volume, Å³": -3.0, "atoms around the guest (x y z from it, Å)": "P 0.90 2.03 -0.73; Mo 1.78 -0.40 1.71; Mo -2.41 0.20 0.92; P -0.68 -0.71 2.40; Mo 0.96 0.23 -2.41; P 2.42 -0.75 -0.69; Mo -0.66 -2.63 0.93; Mo -0.71 2.95 0.87; P -2.32 2.03 -0.72; Mo -2.30 0.20 -2.31; P 0.95 2.00 2.49"}, "the highest saddle, in r²SCAN": {"on a hop in which": "an atom of P moves 1.69 Å", "that atom's nearest atoms' distances, Å": {"Mo": [2.28, 2.28, 2.38, 2.38], "P": [2.48]}, "guest's nearest atoms' distances, Å": {"Mo": [2.51, 2.51, 2.58, 2.58, 2.59, 2.59], "P": [3.14, 3.14, 3.19, 3.2, 3.22]}, "guest's Bader charge, e": -0.66, "guest's Bader volume, Å³": 17.3, "guest's moment, μB": 0.0, "relaxation volume, Å³": 2.0, "atoms around the guest (x y z from it, Å)": "Mo 1.59 0.87 -1.73; Mo 1.60 0.87 1.73; Mo -0.08 -2.00 1.64; Mo -0.08 -2.00 -1.64; Mo -1.79 0.93 -1.63; Mo -1.79 0.93 1.63; P -0.14 -0.06 -3.13; P -0.14 -0.06 3.14; P 1.55 -2.79 0.00; P -1.65 2.74 0.00; P 2.47 2.07 0.00; P -1.70 -2.85 0.00; P -3.34 -0.05 0.00"}, "path": {"about": "Energies here are r²SCAN's with the quicker settings, over form A, which is the lowest with the final ones. These hops can be repeated without end, and each round advances the guest by 2.8 Å along [1 -1 0] on average.", "forms": {"A": {"energy, eV": 0.0, "form": "The guest lies off the sites, 1.25 Å from the nearest. Empty or shared sites: P (1.2 Å from the guest), Mo (1.3 Å from the guest), P (3.6 Å from the guest). An atom of Mo lies off the sites, 2.51 Å from the guest."}, "B": {"energy, eV": 0.15, "form": "The guest is on a site of P, 0.17 Å from its centre. Empty site: P (3.1 Å from the guest)."}, "C": {"energy, eV": 1.65, "form": "The guest is on a site of P, 0.13 Å from its centre. Empty or shared sites: P (3.1 Å from the guest), P (3.1 Å from the guest). An atom of P (3.3 Å from the guest) lies off the sites, 2.29 Å from an atom of Mo."}, "D": {"energy, eV": 0.93, "form": "The guest is on a site of P, 0.22 Å from its centre. Empty or shared sites: P (3.4 Å from the guest), P (3.4 Å from the guest). An atom of P lies off the sites, 2.25 Å from the guest."}}, "hops": [{"from": "B", "to": "C", "in which": "an atom of P moves 1.69 Å", "top, eV": 1.89}, {"from": "C", "to": "B", "in which": "an atom of P moves 1.69 Å", "top, eV": 1.89}, {"from": "B", "to": "D", "in which": "an atom of P moves 1.74 Å", "top, eV": 1.24}, {"from": "D", "to": "B", "in which": "an atom of P moves 1.74 Å", "top, eV": 1.24}, {"from": "B", "to": "B", "in which": "the guest moves 2.89 Å", "top, eV": 1.11}]}, "notes_on_the_results": {"doubts": ["A host atom's hop limits the path, and atoms can take wrong sites well under its top. Cycles with two host atoms on wrong sites weren't tried, so the barrier is an upper bound.", "The host's atoms are arranged otherwise in the lowest pair than round the lone vacancy. The other methods take r²SCAN's choice for each, which may itself make their binding energies differ."]}, "run_times": ["r²SCAN relaxation of the perfect supercell, in our DFT code (128 atoms): 72 s on 16 vCPUs (AMD EPYC).", "r²SCAN single points at the full cutoff, on the fine mesh with a search for lower electronic states, and on the coarse mesh, in our DFT code (128 atoms): 1,116 s on 16 vCPUs (Intel Xeon).", "single points in PBEsol, RPBE, optB86b-vdW, in our DFT code, 2 runs (127 to 128 atoms): 131 to 181 s each on 8 vCPUs (AMD EPYC).", "relaxations of a reference crystal or molecule in each functional, in our DFT code, 8 runs (1 to 8 atoms): 5 to 62 s each on 8 vCPUs (AMD EPYC).", "a search for forms and paths with the learned potential PET-OMat-S 1.0, which only proposes structures (127 atoms): 642 s on 8 vCPUs (Intel Xeon).", "a stretch of the search for the lowest path, which is many r²SCAN relaxations and elastic bands, in our DFT code (127 atoms): 269 s on one H100.", "r²SCAN single points at the full cutoff, on the fine mesh with a search for lower electronic states, and on the coarse mesh, in our DFT code, 7 runs (127 to 128 atoms): 36 to 51 s each on one H100.", "single points in PBEsol, RPBE, optB86b-vdW, in our DFT code, 2 runs (127 to 128 atoms): 10 to 49 s each on one H100.", "a search for single sites' forms with the learned potential PET-OMat-S 1.0, which only proposes structures, 2 runs (127 to 128 atoms): 51 to 295 s each on 4 vCPUs (AMD EPYC, Intel Xeon).", "r²SCAN relaxations of one site, in our DFT code, 2 runs (127 to 128 atoms): 143 to 482 s each on 8 vCPUs (AMD EPYC, AMD EPYC 9755).", "r²SCAN single points at the full cutoff, on the fine mesh with a search for lower electronic states, and on the coarse mesh, in our DFT code (127 atoms): 394 s on 32 vCPUs (AMD EPYC)."]}